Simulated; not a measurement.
{"step": "CO2* → CO* + O*", "covered_by": "O*, 10 in the cell, or 9.7 a nm²", "face": "Ir(111)", "about": "Part of a network of reactions for the thermal atomic layer deposition of Ir on itself. The slab was cut from the crystal at rev-vdW-DF2's lattice (a = 3.859 Å), and is 11.1 Å thick, with its lowest 67% of atoms held. In rev-vdW-DF2's tests of this slab with Cl, CO and an adatom, a finer k-mesh than the energies' moved an energy of adsorption by up to 0.02 eV (1.0%), a wider cell (where the site was the same) by 0.05 eV (2.3%), and more held layers by 0.06 eV (2.9%), where the percentages are of those energies' mean size.", "method": "Plane-wave PAW DFT in our DFT code. rev-vdW-DF2 made the structures and vibrations, from starts that learned potentials proposed, and r²SCAN+rVV10, optB88-vdW and RPBE are single points on those structures. optB88-vdW is close kin to rev-vdW-DF2, so their agreement shows little. RPBE has no dispersion, so it binds large fragments too weakly, to the slab and to each other. A star marks what is adsorbed. Energies are electronic, with no zero-point energy unless they say so. PET-MAD ran with D3 dispersion. The slab is Ir96, with its lowest 64 atoms held, in a cell of 1.03 nm² by 27.5 Å, with a dipole correction. Its k-mesh is 2×2 shifted for structures and 3×3 shifted for energies, which are extrapolated from a Gaussian smearing of 0.2 eV. Each energy had a search for lower electronic states. rev-vdW-DF2's also tested for a magnet, and the other methods have spin only where it found one. In a bond or a structure the slab's atoms are marked (s) and the layer's (l), and z is from the slab's highest atom under the layer alone. Atoms count as bonded within 1.22 times the sum of their covalent radii plus 0.1 Å, and hollows of different stacking aren't told apart. Wavenumbers are with the slab held still, so by the reduced mass the stretch of a bond to one of its atoms is too low, by up to about half where that atom is much the lighter. The layer is held still too, so the stretch of a heavy atom's bond to one of its light atoms can be several times too low. The layer's copies are spectators, and whatever the equation names is added to them. Every structure has that same count, which stay whole on the slab but are arranged anew, and its energy is taken against the layer alone, as its own search arranged it, which needn't be the lowest way. What is added can squeeze the spectators into the rest of a small cell, which can cost more than on a wide face at this coverage. Only a metal atom that is added, bare or in a complex, may bond to spectators, and not if one of its ligands is their like. Any other bond to one counts as another species, and so as another step. Whether such a layer would form, or last at a process's temperature, isn't tested here. Each reactant and product is at its lowest found, in a cell of its own with the whole layer.", "the_layer_alone_in_rev-vdW-DF2": {"copies_by_their_bonds": {"O to 3 Ir": 10}}, "search": "The learned potential PET-MAD began 18 scans and 40 guesses with the bonds half made, tried tops in 64 further arrangements of the spectators, and refined the lowest. DFT tried 3 of its lowest paths, and a lower one may exist. Moves between sites, of the spectators too, are taken to be faster than the step.", "known_errors": ["Against 15 barriers of small molecules on Ru, Rh, Ir and NiAl, derived from measurements (three are those of functionals that match molecular beams, one of them RPBE), the mean absolute error was 0.41 eV (46% of the mean size) in rev-vdW-DF2, 0.50 (55%) in r²SCAN+rVV10, 0.35 (39%) in optB88-vdW and 0.16 (18%) in RPBE. On average rev-vdW-DF2 put the 7 from the gas 0.56 eV (77%) too low, the 5 splittings on the surface 0.29 eV (31%) too low and the 3 recombinations 0.28 eV (22%) too high. In rev-vdW-DF2, 29 differences between them of over 0.2 eV (0.87 on average) were 58% off, and 86% had the right sign. So rev-vdW-DF2 missed our pass mark (0.2 eV and 25%, with differences under 50% off and 85% right in sign). RPBE met it. Trends between faces are barely tested. No measured case had a halogen, a precursor or a large ligand, or was on Mo or a silicide.", "That check is of clean faces. Among spectators only two values were checked, water's binding among O on Ru and CO's barrier to burning among O on Rh (with 0.44 of a layer, against the measured 0.5), and the mean absolute error was 0.18 eV (20% of the mean size) in rev-vdW-DF2, 0.33 (37%) in r²SCAN+rVV10, 0.18 (21%) in optB88-vdW and 0.27 (30%) in RPBE. These are too few for a pass.", "A lower arrangement may exist. A fragment that is no step's reactant has seldom had such a start.", "Of 161 random states and tops on covered faces, a search twice as long from another seed found one lower by over 0.1 eV for 29 (18%), by 1.12 eV at most, and only a higher one for 25. It found one for 1 of the 2 that had none.", "In 14 random cases with no spin in the narrower cells, VASP's r²SCAN+rVV10 gave the saddles' heights over their two ends within 0.008 eV of this program's on average (1.0% of their mean size), and 0.04 eV at worst."], "outcome": "The top is a saddle that was converged on DFT's forces, with a negative curvature along its mode. DFT relaxations from its two sides gave the structures before and after it. Those could stop at 0.05 eV/Å, so either may be a shelf and no true minimum.", "top_above_the_reactants_eV": {"covered": {"rev-vdW-DF2": 1.85, "r²SCAN+rVV10": 1.77, "optB88-vdW": 1.98, "RPBE": 2.45, "range": "0.68 eV, 34% of their mean size (0.21 eV without RPBE)"}, "clean": {"rev-vdW-DF2": 0.49, "r²SCAN+rVV10": 0.42, "optB88-vdW": 0.55, "RPBE": 0.99}}, "top_above_the_free_molecule_eV": {"covered": {"rev-vdW-DF2": 1.64, "r²SCAN+rVV10": 1.47, "optB88-vdW": 1.69, "RPBE": 2.57, "range": "1.10 eV, 60% of their mean size (0.22 eV without RPBE)", "signs": "agree"}, "clean": {"rev-vdW-DF2": 0.32, "r²SCAN+rVV10": 0.16, "optB88-vdW": 0.32, "RPBE": 1.09}}, "top_above_the_products_eV": {"covered": {"rev-vdW-DF2": 0.81, "r²SCAN+rVV10": 0.98, "optB88-vdW": 0.81, "RPBE": 0.8, "range": "0.18 eV, 21% of their mean size (0.17 eV without RPBE)"}, "clean": {"rev-vdW-DF2": 1.28, "r²SCAN+rVV10": 1.42, "optB88-vdW": 1.3, "RPBE": 1.35}}, "reaction_energy_eV": {"covered": {"rev-vdW-DF2": 1.04, "r²SCAN+rVV10": 0.79, "optB88-vdW": 1.17, "RPBE": 1.66, "range": "0.87 eV, 75% of their mean size (0.38 eV without RPBE)", "signs": "agree"}, "clean": {"rev-vdW-DF2": -0.8, "r²SCAN+rVV10": -0.99, "optB88-vdW": -0.75, "RPBE": -0.36}}, "rise_of_the_top_from_the_clean_face_eV": {"rev-vdW-DF2": 1.32, "r²SCAN+rVV10": 1.31, "optB88-vdW": 1.36, "RPBE": 1.47, "range": "0.16 eV, 12% of their mean size (0.05 eV without RPBE)", "signs": "agree"}, "rates": {"about": "By transition-state theory, at kT/h over the highest in free energy of the top and the two sides, with no tunnelling, diffusion or count of equivalent paths. Where two fragments meet, a constant is per site, and is to be multiplied by both coverages. The adsorbate's atoms vibrate harmonically on a rigid slab, with imaginary modes and those under 50 cm⁻¹ raised to that, which understates the entropy of what is loosely bound. They leave out the layer's own vibrations and the entropy of its arrangements.", "°C": [200, 300, 400], "forward": {"rev-vdW-DF2_zero_point_change_to_the_top_eV": -0.05, "rev-vdW-DF2_prefactor_over_the_top_at_300_°C_per_s": "3.3e+10", "log10_rate_constant_per_s": {"rev-vdW-DF2": [-8.6, -5.3, -3.0], "r²SCAN+rVV10": [-7.8, -4.6, -2.3], "optB88-vdW": [-10.0, -6.4, -3.9], "RPBE": [-15.1, -10.6, -7.5], "range": [7.3, 6.0, 5.2], "range_without_RPBE": [2.2, 1.8, 1.6]}}, "backward": {"rev-vdW-DF2_zero_point_change_to_the_top_eV": -0.03, "rev-vdW-DF2_prefactor_over_the_top_at_300_°C_per_s": "5.3e+12", "log10_rate_constant_per_s": {"rev-vdW-DF2": [4.5, 5.9, 7.0], "r²SCAN+rVV10": [2.6, 4.4, 5.7], "optB88-vdW": [4.4, 5.9, 6.9], "RPBE": [4.6, 6.0, 7.1], "range": [2.0, 1.6, 1.4], "range_without_RPBE": [1.9, 1.5, 1.3]}}, "from_the_gas": {"about": "Of an ideal gas that is trapped at every collision, and then either leaves or takes this step, on 15 sites a nm². It assumes a free way to where the path begins, which may be a ready hole in the layer, so the real chance may be orders of magnitude lower.", "collisions_per_site_and_s_at_10_Pa": [12000.0, 11000.0, 10000.0], "log10_chance_per_collision_if_the_way_in_is_free": {"rev-vdW-DF2": [-20.6, -17.5, -15.3], "r²SCAN+rVV10": [-18.8, -16.0, -14.1], "optB88-vdW": [-21.2, -18.0, -15.7], "RPBE": [-30.5, -25.7, -22.3], "range": [11.7, 9.7, 8.2], "range_without_RPBE": [2.4, 2.0, 1.6]}}}, "in_rev-vdW-DF2": {"apart": {"CO2*": "it lies clear of the slab", "CO*": "C to 1 Ir", "O*": "O to 3 Ir"}, "along_the_path": {"before": {"eV_against_the_top_on_the_structures_mesh": -0.64, "parting_O1–C2_Å": 1.3, "bonded": "O to 1 Ir; C to 1 Ir"}, "top": {"eV_against_the_top_on_the_structures_mesh": 0.0, "parting_O1–C2_Å": 1.89, "bonded": "O to 2 Ir; C to 1 Ir"}, "after": {"eV_against_the_top_on_the_structures_mesh": -0.73, "parting_O1–C2_Å": 3.15, "bonded": "O to 3 Ir; C to 1 Ir"}}, "at_the_top": {"bonds_to_the_slab_Å": {"O1–Ir(s)": [2.06, 2.07], "C2–Ir(s)": [1.96]}, "own_bonds_Å": {"C2–O3": 1.16}, "bader_charge_e": -0.64, "bader_charges_e": {"O1": -0.69, "C2": 1.11, "O3": -1.06}, "work_function_eV": {"the_layer_alone": 6.36, "with_it": 6.65}, "wavenumbers_cm-1": "294i 71 166 314 339 434 481 590 1965", "to_the_nearest_spectators_Å": ["O1–O(l) 2.88", "O1–O(l) 2.88", "C2–O(l) 3.35"], "structure_Å": "O1 0.00 0.00 1.60; C2 0.00 1.87 1.87; O3 0.00 2.14 3.00; Ir(s) -1.27 -0.07 -0.03; Ir(s) 1.27 -0.07 -0.03; Ir(s) -0.01 2.26 -0.05; O(l) -2.71 -0.86 1.17; O(l) 2.71 -0.86 1.17; O(l) 2.70 3.76 1.25"}}, "notes": ["In RPBE the reactant lies above the free molecule at this structure, so barriers and rates from that state mean little there."], "run_times": ["a search for a fragment's layers with the learned potential PET-MAD (114 atoms): 1,346 s on 16 vCPUs (AMD EPYC).", "anneals by molecular dynamics, and relaxations with a learned potential, and not DFT (106 atoms): 139 s on one shared H100.", "relaxations with a learned potential, and not DFT (106 atoms): 1 s on one shared H100.", "rev-vdW-DF2 relaxation of a slab in our DFT code, 5 runs (106 atoms): 68 to 123 s each on 16 vCPUs (AMD EPYC, Intel Xeon).", "rev-vdW-DF2 single point on a slab in our DFT code, with a search for lower electronic states, 3 runs (106 to 109 atoms): 48 to 546 s each on 16 vCPUs (AMD EPYC).", "a search for a fragment's poses with the learned potential PET-MAD (99 atoms): 203 s on 16 vCPUs (AMD EPYC).", "a search for a step's saddles with the learned potential PET-MAD, 2 runs (99 to 109 atoms): 1,035 to 1,225 s each on 16 vCPUs (AMD EPYC).", "a search for a fragment's poses among spectators with the learned potential PET-MAD (109 atoms): 375 s on 16 vCPUs (AMD EPYC).", "rev-vdW-DF2 search for a saddle and its ends in our DFT code, with the learned potential PET-MAD choosing the steps (109 atoms): 2,085 s on 16 vCPUs (Intel Xeon).", "r²SCAN+rVV10 single point on a slab in our DFT code, with a search for lower electronic states, 2 runs (106 to 109 atoms): 225 to 300 s each on 16 vCPUs (AMD EPYC).", "optB88-vdW single point on a slab in our DFT code, with a search for lower electronic states, 2 runs (106 to 109 atoms): 71 to 78 s each on 16 vCPUs (AMD EPYC).", "RPBE single point on a slab in our DFT code, with a search for lower electronic states, 2 runs (106 to 109 atoms): 48 to 55 s each on 16 vCPUs (AMD EPYC).", "rev-vdW-DF2 force constants of an adsorbate by finite differences in our DFT code (109 atoms): 541 s on 16 vCPUs (AMD EPYC)."]}